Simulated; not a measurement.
{"formula": "Rb2KGaBr4", "space_group": "P2/m", "property": "orbital make-up of the electronic states", "method": {"name": "r²SCAN+rVV10, with Löwdin's projections of the states", "program": "our DFT code", "known_error": "In our tests on 61 crystals, our DFT code and VASP agreed within 0.05 eV on a centre and 1 point on a share nine times in ten, but another choice of orbitals often changes a share by 10 to 60% of itself, and typically moves a centre by 0.1 eV, or by 0.3 for an early metal's d and 0.7 for a metal's p."}, "notes": ["Our DFT code projects the states on free atoms' orbitals, made orthogonal by Löwdin's method, and our own script averages over energy, so counts and shares are approximate.", "A shell's centre is the mean energy of the middle 80% of its filled states, over all its element's atoms, and its marks are the means around their 10% and 90% points. Its count includes its share of the bonds, so a formally empty shell has one too.", "Energies are from the valence-band top, and states are counted down to −17 eV. A shell may have gaps between its marks, so its centre is a mean and needn't be a level. Weight in a distant band can pull a mark far out, and the centre too.", "The shares of the highest filled and the lowest empty state are means over any states that are degenerate with them. Those within 0.3 eV can differ, since a flatter band nearby can outweigh that state.", "The rest of the states lies in shells that aren't named, such as most elements' outer s, or in no orbital, as between the atoms. Most metals' empty p shells aren't projected on, so their neighbours' counts and shares take in part of that weight.", "These states are calculated without spin–orbit coupling, which would split Br 4p and Rb 4p.", "The remaining notes are on the crystal's structure and ground state.", "The gap of a halide in r²SCAN+rVV10 is typically 25 to 35% too narrow, by our tests."], "structure": {"cell": {"a": 8.093, "b": 4.679, "c": 8.098, "beta": 109.44}, "sites": [["Rb", "1a", 0, 0, 0], ["Rb", "1e", 0.5, 0.5, 0], ["K", "1f", 0, 0.5, 0.5], ["Ga", "1g", 0.5, 0, 0.5], ["Br", "2m", 0.2497, 0, 0.7324], ["Br", "2n", 0.2615, 0.5, 0.2705]], "relaxed_in": "r²SCAN+rVV10", "starting_structure": "a calculated one from the Alexandria database"}, "values": {"filled_shells": {"Rb 4p": {"electrons_per_atom": 6.0, "centre_eV": -9.79, "lower_mark_eV": -9.9, "upper_mark_eV": -9.7}, "K 3p": {"electrons_per_atom": 6.0, "centre_eV": -12.37, "lower_mark_eV": -12.5, "upper_mark_eV": -12.3}, "Ga 4s": {"electrons_per_atom": 1.9, "centre_eV": -2.76, "lower_mark_eV": -4.1, "upper_mark_eV": -0.1}, "Ga 4p": {"electrons_per_atom": 0.9, "centre_eV": null, "lower_mark_eV": null, "upper_mark_eV": -1.7}, "Br 4p": {"electrons_per_atom": 5.7, "centre_eV": -1.55, "lower_mark_eV": -2.3, "upper_mark_eV": -1.0}}, "shares_within_0.3_eV_of_the_valence_band_top_percent": {"Br 4p": 62, "Ga 4s": 35, "the rest": 3}, "shares_within_0.3_eV_of_the_conduction_band_bottom_percent": {"Ga 4p": 69, "Br 4p": 5, "the rest": 26}, "shares_of_the_highest_filled_state_percent": {"Br 4p": 62, "Ga 4s": 36, "the rest": 2}, "shares_of_the_lowest_empty_state_percent": {"Ga 4p": 64, "Br 4p": 4, "the rest": 32}}, "ground_state": {"method": "r²SCAN+rVV10", "program": "our DFT code", "energy_above_hull_meV_per_atom": 83, "magnetic_order": "none"}, "notes_on_the_results": {"notes": ["Part of Ga 4p lies far down, among the s bands, which pull its lower mark down to −13.8 eV, and can pull its centre too, which comes out at −3.33 eV, so neither is given as a value.", "The highest energy at which Rb 4p holds most of the states is −9.61 eV, and the next band begins 5.45 eV above that. The highest energy at which K 3p holds most of the states is −12.26 eV, and the next band begins 2.30 eV above that."]}, "run_times": {"this_property": ["Our DFT code, r²SCAN+rVV10 single point with density of states (8 atoms, 96 k-points, 768-point k-mesh for the density of states): 38 s on 16 vCPUs (Intel Xeon)."]}}